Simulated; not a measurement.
{"formula": "Y4O(NO3)(OH)9", "space_group": "P2_1", "property": "infrared spectrum", "method": {"name": "r²SCAN, from the harmonic vibrations at Γ and the Born charges", "program": "dft", "known_error": "In our tests of r²SCAN on 200 measured infrared and Raman lines of 41 crystals, half of the frequencies were within 1.6% and nine in ten within 7%, soft ones worst, but no intensity was compared with a measurement."}, "notes": ["By symmetry, the optical modes are 80A + 79B, seen in both Raman and infrared spectra.", "Only a few kinds of bond are examined in naming a mode's motion, so it may also stretch others.", "The lines are at their harmonic, transverse frequencies. Stability away from Γ wasn't calculated. Intensities are areas, averaged over directions and for a mole of the formula as it's written. A relative one has the largest as 100. Brackets give the direction of the field that is absorbed. Only the main shares of the kinetic energy are given.", "Harmonic stretches of bonds to H lie several per cent above the real ones.", "The remaining notes are on the crystal's structure and ground state.", "The gap in r²SCAN is typically 20 to 30% too narrow, by our tests."], "caution": "Some of these results are doubtful; see the notes after them.", "structure": {"cell": {"a": 3.623, "b": 16.411, "c": 9.362, "beta": 101.37}, "sites": [["N", "2a", 0.1955, 0.0006, 0.2542], ["H", "2a", 0.0199, 0.4784, 0.0657], ["H", "2a", 0.0708, 0.1593, 0.1454], ["H", "2a", 0.0871, 0.8501, 0.1667], ["H", "2a", 0.2945, 0.548, 0.5135], ["H", "2a", 0.3169, 0.3582, 0.5963], ["H", "2a", 0.2755, 0.9095, 0.5248], ["H", "2a", 0.36, 0.6868, 0.7045], ["H", "2a", 0.4786, 0.893, 0.9458], ["H", "2a", 0.6354, 0.0596, 0.0452], ["Y", "2a", 0.1325, 0.3297, 0.273], ["Y", "2a", 0.2069, 0.722, 0.4003], ["Y", "2a", 0.368, 0.0399, 0.7328], ["Y", "2a", 0.4704, 0.2272, 0.9466], ["O", "2a", 0.0502, 0.2135, 0.1034], ["O", "2a", 0.0224, 0.9624, 0.1449], ["O", "2a", 0.1202, 0.0733, 0.2736], ["O", "2a", 0.0811, 0.47, 0.1699], ["O", "2a", 0.0939, 0.791, 0.175], ["O", "2a", 0.2116, 0.5764, 0.422], ["O", "2a", 0.259, 0.3105, 0.5355], ["O", "2a", 0.3275, 0.7367, 0.6497], ["O", "2a", 0.3174, 0.9104, 0.6294], ["O", "2a", 0.351, 0.1753, 0.7194], ["O", "2a", 0.443, 0.9649, 0.3454], ["O", "2a", 0.4967, 0.0899, 0.964], ["O", "2a", 0.4547, 0.8399, 0.9019]], "relaxed_in": "r²SCAN", "starting_structure": "a calculated one from the Materials Project"}, "values": {"infrared_active_lines": 159, "strongest_line_cm-1": 3569, "its_intensity_km_per_mol": 1453, "total_intensity_km_per_mol": 15661, "highest_polar_longitudinal_frequency_cm-1": 3834, "lines": [{"frequency_cm-1": 40, "symmetry": "A (∥ b)", "relative_intensity": 0, "raman_active": true, "kinetic_energy": "Y 54%, O 41%"}, {"frequency_cm-1": 45, "symmetry": "A (∥ b)", "relative_intensity": 0, "raman_active": true, "kinetic_energy": "O 66%, N 17%, Y 16%", "motion": "shifts NO₃ groups"}, {"frequency_cm-1": 48, "symmetry": "B (⊥ b)", "relative_intensity": 0, "raman_active": true, "kinetic_energy": "O 71%, N 19%", "motion": "shifts NO₃ groups"}, {"frequency_cm-1": 57, "symmetry": "A (∥ b)", "relative_intensity": 0, "raman_active": true, "kinetic_energy": "Y 71%, O 27%"}, {"frequency_cm-1": 68, "symmetry": "A (∥ b)", "relative_intensity": 0, "raman_active": true, "kinetic_energy": "O 65%, Y 24%"}, {"frequency_cm-1": 71, "symmetry": "B (⊥ b)", "relative_intensity": 0, "raman_active": true, "kinetic_energy": "Y 59%, O 37%"}, {"frequency_cm-1": 76, "symmetry": "B (⊥ b)", "relative_intensity": 0, "raman_active": true, "kinetic_energy": "O 72%, Y 20%"}, {"frequency_cm-1": 81, "symmetry": "A (∥ b)", "relative_intensity": 0, "raman_active": true, "kinetic_energy": "Y 71%, O 27%"}, {"frequency_cm-1": 93, "symmetry": "A (∥ b)", "relative_intensity": 0, "raman_active": true, "kinetic_energy": "O 60%, Y 37%"}, {"frequency_cm-1": 95, "symmetry": "B (⊥ b)", "relative_intensity": 0, "raman_active": true, "kinetic_energy": "O 56%, Y 43%"}, {"frequency_cm-1": 105, "symmetry": "A (∥ b)", "relative_intensity": 0, "raman_active": true, "kinetic_energy": "O 70%, Y 21%"}, {"frequency_cm-1": 107, "symmetry": "B (⊥ b)", "relative_intensity": 0, "raman_active": true, "kinetic_energy": "O 54%, Y 37%"}, {"frequency_cm-1": 111, "symmetry": "B (⊥ b)", "relative_intensity": 0, "raman_active": true, "kinetic_energy": "Y 59%, O 39%"}, {"frequency_cm-1": 112, "symmetry": "B (⊥ b)", "relative_intensity": 0, "raman_active": true, "kinetic_energy": "Y 76%, O 22%"}, {"frequency_cm-1": 121, "symmetry": "A (∥ b)", "relative_intensity": 2, "raman_active": true, "kinetic_energy": "Y 50%, O 42%"}, {"frequency_cm-1": 121, "symmetry": "B (⊥ b)", "relative_intensity": 0, "raman_active": true, "kinetic_energy": "Y 79%, O 20%"}, {"frequency_cm-1": 123, "symmetry": "A (∥ b)", "relative_intensity": 0, "raman_active": true, "kinetic_energy": "Y 72%, O 27%"}, {"frequency_cm-1": 127, "symmetry": "B (⊥ b)", "relative_intensity": 0, "raman_active": true, "kinetic_energy": "Y 73%, O 26%"}, {"frequency_cm-1": 133, "symmetry": "A (∥ b)", "relative_intensity": 0, "raman_active": true, "kinetic_energy": "Y 63%, O 35%"}, {"frequency_cm-1": 133, "symmetry": "B (⊥ b)", "relative_intensity": 1, "raman_active": true, "kinetic_energy": "Y 61%, O 33%"}, {"frequency_cm-1": 135, "symmetry": "A (∥ b)", "relative_intensity": 0, "raman_active": true, "kinetic_energy": "Y 81%, O 18%"}, {"frequency_cm-1": 140, "symmetry": "B (⊥ b)", "relative_intensity": 2, "raman_active": true, "kinetic_energy": "O 65%, Y 22%", "motion": "shifts NO₃ groups"}, {"frequency_cm-1": 141, "symmetry": "A (∥ b)", "relative_intensity": 2, "raman_active": true, "kinetic_energy": "O 51%, Y 38%"}, {"frequency_cm-1": 148, "symmetry": "A (∥ b)", "relative_intensity": 0, "raman_active": true, "kinetic_energy": "O 80%, Y 18%", "motion": "turns NO₃ groups"}, {"frequency_cm-1": 149, "symmetry": "B (⊥ b)", "relative_intensity": 0, "raman_active": true, "kinetic_energy": "O 88%", "motion": "turns NO₃ groups"}, {"frequency_cm-1": 160, "symmetry": "A (∥ b)", "relative_intensity": 0, "raman_active": true, "kinetic_energy": "O 91%", "motion": "turns NO₃ groups"}, {"frequency_cm-1": 161, "symmetry": "B (⊥ b)", "relative_intensity": 0, "raman_active": true, "kinetic_energy": "O 88%", "motion": "turns NO₃ groups"}, {"frequency_cm-1": 175, "symmetry": "B (⊥ b)", "relative_intensity": 2, "raman_active": true, "kinetic_energy": "O 70%, Y 27%", "motion": "shifts OH groups"}, {"frequency_cm-1": 175, "symmetry": "A (∥ b)", "relative_intensity": 0, "raman_active": true, "kinetic_energy": "O 71%, Y 25%", "motion": "shifts OH groups"}, {"frequency_cm-1": 181, "symmetry": "B (⊥ b)", "relative_intensity": 0, "raman_active": true, "kinetic_energy": "Y 70%, O 28%"}, {"frequency_cm-1": 184, "symmetry": "A (∥ b)", "relative_intensity": 3, "raman_active": true, "kinetic_energy": "Y 66%, O 32%"}, {"frequency_cm-1": 190, "symmetry": "A (∥ b)", "relative_intensity": 0, "raman_active": true, "kinetic_energy": "Y 72%, O 25%"}, {"frequency_cm-1": 194, "symmetry": "B (⊥ b)", "relative_intensity": 0, "raman_active": true, "kinetic_energy": "Y 74%, O 24%"}, {"frequency_cm-1": 223, "symmetry": "A (∥ b)", "relative_intensity": 0, "raman_active": true, "kinetic_energy": "O 84%", "motion": "shifts OH groups"}, {"frequency_cm-1": 223, "symmetry": "B (⊥ b)", "relative_intensity": 12, "raman_active": true, "kinetic_energy": "O 83%", "motion": "shifts OH groups"}, {"frequency_cm-1": 239, "symmetry": "B (⊥ b)", "relative_intensity": 0, "raman_active": true, "kinetic_energy": "Y 55%, O 41%"}, {"frequency_cm-1": 242, "symmetry": "A (∥ b)", "relative_intensity": 2, "raman_active": true, "kinetic_energy": "Y 57%, O 41%", "motion": "stretches Y–O"}, {"frequency_cm-1": 253, "symmetry": "A (∥ b)", "relative_intensity": 1, "raman_active": true, "kinetic_energy": "O 86%", "motion": "shifts OH groups"}, {"frequency_cm-1": 256, "symmetry": "B (⊥ b)", "relative_intensity": 7, "raman_active": true, "kinetic_energy": "O 92%", "motion": "shifts OH groups"}, {"frequency_cm-1": 261, "symmetry": "A (∥ b)", "relative_intensity": 4, "raman_active": true, "kinetic_energy": "O 84%", "motion": "shifts OH groups"}, {"frequency_cm-1": 262, "symmetry": "B (⊥ b)", "relative_intensity": 15, "raman_active": true, "kinetic_energy": "O 83%", "motion": "shifts OH groups"}, {"frequency_cm-1": 264, "symmetry": "A (∥ b)", "relative_intensity": 2, "raman_active": true, "kinetic_energy": "O 73%, Y 23%", "motion": "shifts OH groups"}, {"frequency_cm-1": 267, "symmetry": "B (⊥ b)", "relative_intensity": 32, "raman_active": true, "kinetic_energy": "O 82%", "motion": "shifts OH groups"}, {"frequency_cm-1": 267, "symmetry": "A (∥ b)", "relative_intensity": 3, "raman_active": true, "kinetic_energy": "O 74%, Y 22%", "motion": "shifts OH groups"}, {"frequency_cm-1": 280, "symmetry": "A (∥ b)", "relative_intensity": 7, "raman_active": true, "kinetic_energy": "O 80%", "motion": "shifts OH groups"}, {"frequency_cm-1": 281, "symmetry": "B (⊥ b)", "relative_intensity": 7, "raman_active": true, "kinetic_energy": "O 74%, Y 21%", "motion": "shifts OH groups"}, {"frequency_cm-1": 283, "symmetry": "B (⊥ b)", "relative_intensity": 0, "raman_active": true, "kinetic_energy": "O 77%, Y 17%", "motion": "shifts OH groups"}, {"frequency_cm-1": 284, "symmetry": "A (∥ b)", "relative_intensity": 18, "raman_active": true, "kinetic_energy": "O 73%, Y 20%", "motion": "shifts OH groups"}, {"frequency_cm-1": 287, "symmetry": "B (⊥ b)", "relative_intensity": 10, "raman_active": true, "kinetic_energy": "O 71%, Y 24%", "motion": "shifts OH groups"}, {"frequency_cm-1": 290, "symmetry": "A (∥ b)", "relative_intensity": 0, "raman_active": true, "kinetic_energy": "O 81%, Y 17%", "motion": "shifts OH groups"}, {"frequency_cm-1": 291, "symmetry": "B (⊥ b)", "relative_intensity": 42, "raman_active": true, "kinetic_energy": "O 83%", "motion": "shifts OH groups"}, {"frequency_cm-1": 295, "symmetry": "A (∥ b)", "relative_intensity": 3, "raman_active": true, "kinetic_energy": "O 75%, Y 20%", "motion": "shifts OH groups"}, {"frequency_cm-1": 297, "symmetry": "B (⊥ b)", "relative_intensity": 17, "raman_active": true, "kinetic_energy": "O 85%", "motion": "shifts OH groups"}, {"frequency_cm-1": 301, "symmetry": "B (⊥ b)", "relative_intensity": 7, "raman_active": true, "kinetic_energy": "O 84%", "motion": "shifts OH groups"}, {"frequency_cm-1": 302, "symmetry": "A (∥ b)", "relative_intensity": 0, "raman_active": true, "kinetic_energy": "O 93%", "motion": "shifts OH groups"}, {"frequency_cm-1": 308, "symmetry": "A (∥ b)", "relative_intensity": 7, "raman_active": true, "kinetic_energy": "O 88%", "motion": "shifts OH groups"}, {"frequency_cm-1": 311, "symmetry": "A (∥ b)", "relative_intensity": 3, "raman_active": true, "kinetic_energy": "O 79%", "motion": "shifts OH groups"}, {"frequency_cm-1": 311, "symmetry": "B (⊥ b)", "relative_intensity": 2, "raman_active": true, "kinetic_energy": "O 89%", "motion": "shifts OH groups"}, {"frequency_cm-1": 314, "symmetry": "A (∥ b)", "relative_intensity": 2, "raman_active": true, "kinetic_energy": "O 85%", "motion": "shifts OH groups"}, {"frequency_cm-1": 316, "symmetry": "B (⊥ b)", "relative_intensity": 6, "raman_active": true, "kinetic_energy": "O 89%", "motion": "shifts OH groups"}, {"frequency_cm-1": 329, "symmetry": "B (⊥ b)", "relative_intensity": 3, "raman_active": true, "kinetic_energy": "O 82%", "motion": "shifts OH groups"}, {"frequency_cm-1": 334, "symmetry": "B (⊥ b)", "relative_intensity": 0, "raman_active": true, "kinetic_energy": "O 84%", "motion": "shifts OH groups"}, {"frequency_cm-1": 342, "symmetry": "A (∥ b)", "relative_intensity": 0, "raman_active": true, "kinetic_energy": "O 92%", "motion": "shifts OH groups"}, {"frequency_cm-1": 357, "symmetry": "B (⊥ b)", "relative_intensity": 0, "raman_active": true, "kinetic_energy": "O 88%", "motion": "shifts OH groups"}, {"frequency_cm-1": 358, "symmetry": "A (∥ b)", "relative_intensity": 0, "raman_active": true, "kinetic_energy": "O 88%", "motion": "shifts OH groups"}, {"frequency_cm-1": 363, "symmetry": "A (∥ b)", "relative_intensity": 3, "raman_active": true, "kinetic_energy": "O 89%", "motion": "shifts OH groups"}, {"frequency_cm-1": 365, "symmetry": "B (⊥ b)", "relative_intensity": 16, "raman_active": true, "kinetic_energy": "O 85%", "motion": "shifts OH groups"}, {"frequency_cm-1": 370, "symmetry": "A (∥ b)", "relative_intensity": 0, "raman_active": true, "kinetic_energy": "O 91%", "motion": "shifts OH groups"}, {"frequency_cm-1": 371, "symmetry": "B (⊥ b)", "relative_intensity": 15, "raman_active": true, "kinetic_energy": "O 91%", "motion": "shifts OH groups"}, {"frequency_cm-1": 372, "symmetry": "A (∥ b)", "relative_intensity": 0, "raman_active": true, "kinetic_energy": "O 90%", "motion": "shifts OH groups"}, {"frequency_cm-1": 379, "symmetry": "B (⊥ b)", "relative_intensity": 0, "raman_active": true, "kinetic_energy": "O 88%", "motion": "shifts OH groups"}, {"frequency_cm-1": 380, "symmetry": "A (∥ b)", "relative_intensity": 11, "raman_active": true, "kinetic_energy": "O 84%", "motion": "shifts OH groups"}, {"frequency_cm-1": 383, "symmetry": "B (⊥ b)", "relative_intensity": 2, "raman_active": true, "kinetic_energy": "O 87%", "motion": "shifts OH groups"}, {"frequency_cm-1": 391, "symmetry": "B (⊥ b)", "relative_intensity": 1, "raman_active": true, "kinetic_energy": "O 87%", "motion": "shifts OH groups"}, {"frequency_cm-1": 399, "symmetry": "A (∥ b)", "relative_intensity": 0, "raman_active": true, "kinetic_energy": "O 84%", "motion": "stretches Y–O"}, {"frequency_cm-1": 402, "symmetry": "A (∥ b)", "relative_intensity": 0, "raman_active": true, "kinetic_energy": "O 91%", "motion": "shifts OH groups"}, {"frequency_cm-1": 402, "symmetry": "B (⊥ b)", "relative_intensity": 18, "raman_active": true, "kinetic_energy": "O 94%", "motion": "stretches Y–O"}, {"frequency_cm-1": 405, "symmetry": "A (∥ b)", "relative_intensity": 0, "raman_active": true, "kinetic_energy": "O 94%", "motion": "shifts OH groups"}, {"frequency_cm-1": 411, "symmetry": "A (∥ b)", "relative_intensity": 24, "raman_active": true, "kinetic_energy": "O 75%, Y 16%", "motion": "shifts OH groups"}, {"frequency_cm-1": 413, "symmetry": "B (⊥ b)", "relative_intensity": 11, "raman_active": true, "kinetic_energy": "O 89%", "motion": "shifts OH groups"}, {"frequency_cm-1": 415, "symmetry": "A (∥ b)", "relative_intensity": 1, "raman_active": true, "kinetic_energy": "O 84%", "motion": "shifts OH groups"}, {"frequency_cm-1": 419, "symmetry": "B (⊥ b)", "relative_intensity": 18, "raman_active": true, "kinetic_energy": "O 79%", "motion": "shifts OH groups"}, {"frequency_cm-1": 437, "symmetry": "B (⊥ b)", "relative_intensity": 1, "raman_active": true, "kinetic_energy": "O 81%", "motion": "shifts OH groups"}, {"frequency_cm-1": 439, "symmetry": "B (⊥ b)", "relative_intensity": 6, "raman_active": true, "kinetic_energy": "O 73%, H 19%", "motion": "shifts OH groups"}, {"frequency_cm-1": 445, "symmetry": "A (∥ b)", "relative_intensity": 2, "raman_active": true, "kinetic_energy": "O 82%", "motion": "shifts OH groups"}, {"frequency_cm-1": 446, "symmetry": "A (∥ b)", "relative_intensity": 4, "raman_active": true, "kinetic_energy": "O 83%", "motion": "shifts OH groups"}, {"frequency_cm-1": 458, "symmetry": "B (⊥ b)", "relative_intensity": 7, "raman_active": true, "kinetic_energy": "O 63%, H 26%", "motion": "shifts OH groups"}, {"frequency_cm-1": 468, "symmetry": "A (∥ b)", "relative_intensity": 0, "raman_active": true, "kinetic_energy": "H 51%, O 44%", "motion": "stretches Y–O"}, {"frequency_cm-1": 472, "symmetry": "B (⊥ b)", "relative_intensity": 1, "raman_active": true, "kinetic_energy": "O 74%", "motion": "shifts OH groups"}, {"frequency_cm-1": 479, "symmetry": "B (⊥ b)", "relative_intensity": 31, "raman_active": true, "kinetic_energy": "H 47%, O 46%"}, {"frequency_cm-1": 486, "symmetry": "A (∥ b)", "relative_intensity": 0, "raman_active": true, "kinetic_energy": "O 53%, H 39%", "motion": "stretches Y–O"}, {"frequency_cm-1": 509, "symmetry": "A (∥ b)", "relative_intensity": 2, "raman_active": true, "kinetic_energy": "O 51%, H 48%", "motion": "stretches Y–O"}, {"frequency_cm-1": 513, "symmetry": "B (⊥ b)", "relative_intensity": 20, "raman_active": true, "kinetic_energy": "O 52%, H 46%", "motion": "stretches Y–O"}, {"frequency_cm-1": 514, "symmetry": "A (∥ b)", "relative_intensity": 6, "raman_active": true, "kinetic_energy": "O 51%, H 48%", "motion": "stretches Y–O"}, {"frequency_cm-1": 526, "symmetry": "B (⊥ b)", "relative_intensity": 1, "raman_active": true, "kinetic_energy": "H 59%, O 38%", "motion": "turns OH groups"}, {"frequency_cm-1": 539, "symmetry": "A (∥ b)", "relative_intensity": 4, "raman_active": true, "kinetic_energy": "H 75%, O 24%", "motion": "turns OH groups"}, {"frequency_cm-1": 540, "symmetry": "B (⊥ b)", "relative_intensity": 20, "raman_active": true, "kinetic_energy": "H 86%", "motion": "turns OH groups"}, {"frequency_cm-1": 553, "symmetry": "A (∥ b)", "relative_intensity": 8, "raman_active": true, "kinetic_energy": "O 71%, H 27%", "motion": "stretches Y–O"}, {"frequency_cm-1": 561, "symmetry": "B (⊥ b)", "relative_intensity": 11, "raman_active": true, "kinetic_energy": "H 79%, O 21%", "motion": "turns OH groups"}, {"frequency_cm-1": 562, "symmetry": "A (∥ b)", "relative_intensity": 0, "raman_active": true, "kinetic_energy": "H 93%", "motion": "turns OH groups"}, {"frequency_cm-1": 565, "symmetry": "B (⊥ b)", "relative_intensity": 3, "raman_active": true, "kinetic_energy": "O 73%, H 22%", "motion": "stretches Y–O"}, {"frequency_cm-1": 650, "symmetry": "B (⊥ b)", "relative_intensity": 0, "raman_active": true, "kinetic_energy": "H 93%", "motion": "turns OH groups"}, {"frequency_cm-1": 652, "symmetry": "A (∥ b)", "relative_intensity": 3, "raman_active": true, "kinetic_energy": "H 92%", "motion": "turns OH groups"}, {"frequency_cm-1": 676, "symmetry": "A (∥ b)", "relative_intensity": 11, "raman_active": true, "kinetic_energy": "H 91%", "motion": "turns OH groups"}, {"frequency_cm-1": 679, "symmetry": "B (⊥ b)", "relative_intensity": 11, "raman_active": true, "kinetic_energy": "H 91%", "motion": "turns OH groups"}, {"frequency_cm-1": 688, "symmetry": "A (∥ b)", "relative_intensity": 13, "raman_active": true, "kinetic_energy": "H 74%, O 23%", "motion": "turns OH groups"}, {"frequency_cm-1": 694, "symmetry": "B (⊥ b)", "relative_intensity": 26, "raman_active": true, "kinetic_energy": "H 70%, O 27%", "motion": "turns OH groups"}, {"frequency_cm-1": 703, "symmetry": "A (∥ b)", "relative_intensity": 5, "raman_active": true, "kinetic_energy": "H 87%", "motion": "turns OH groups"}, {"frequency_cm-1": 710, "symmetry": "B (⊥ b)", "relative_intensity": 6, "raman_active": true, "kinetic_energy": "H 55%, O 40%", "motion": "turns OH groups"}, {"frequency_cm-1": 712, "symmetry": "A (∥ b)", "relative_intensity": 0, "raman_active": true, "kinetic_energy": "O 65%, H 31%", "motion": "bends NO₃ groups"}, {"frequency_cm-1": 715, "symmetry": "B (⊥ b)", "relative_intensity": 0, "raman_active": true, "kinetic_energy": "O 49%, H 47%"}, {"frequency_cm-1": 727, "symmetry": "A (∥ b)", "relative_intensity": 0, "raman_active": true, "kinetic_energy": "H 66%, O 31%", "motion": "turns OH groups"}, {"frequency_cm-1": 731, "symmetry": "B (⊥ b)", "relative_intensity": 2, "raman_active": true, "kinetic_energy": "O 55%, H 42%"}, {"frequency_cm-1": 731, "symmetry": "A (∥ b)", "relative_intensity": 1, "raman_active": true, "kinetic_energy": "O 56%, H 40%"}, {"frequency_cm-1": 736, "symmetry": "B (⊥ b)", "relative_intensity": 3, "raman_active": true, "kinetic_energy": "H 81%, O 16%", "motion": "turns OH groups"}, {"frequency_cm-1": 745, "symmetry": "B (⊥ b)", "relative_intensity": 0, "raman_active": true, "kinetic_energy": "H 82%, O 16%", "motion": "turns OH groups"}, {"frequency_cm-1": 749, "symmetry": "A (∥ b)", "relative_intensity": 0, "raman_active": true, "kinetic_energy": "H 84%", "motion": "turns OH groups"}, {"frequency_cm-1": 765, "symmetry": "A (∥ b)", "relative_intensity": 0, "raman_active": true, "kinetic_energy": "H 91%", "motion": "turns OH groups"}, {"frequency_cm-1": 765, "symmetry": "B (⊥ b)", "relative_intensity": 5, "raman_active": true, "kinetic_energy": "H 92%", "motion": "turns OH groups"}, {"frequency_cm-1": 772, "symmetry": "A (∥ b)", "relative_intensity": 3, "raman_active": true, "kinetic_energy": "H 85%", "motion": "turns OH groups"}, {"frequency_cm-1": 772, "symmetry": "B (⊥ b)", "relative_intensity": 0, "raman_active": true, "kinetic_energy": "H 77%, O 20%", "motion": "turns OH groups"}, {"frequency_cm-1": 779, "symmetry": "A (∥ b)", "relative_intensity": 1, "raman_active": true, "kinetic_energy": "H 85%", "motion": "turns OH groups"}, {"frequency_cm-1": 788, "symmetry": "B (⊥ b)", "relative_intensity": 0, "raman_active": true, "kinetic_energy": "H 90%", "motion": "turns OH groups"}, {"frequency_cm-1": 798, "symmetry": "B (⊥ b)", "relative_intensity": 0, "raman_active": true, "kinetic_energy": "H 63%, N 27%", "motion": "turns OH groups"}, {"frequency_cm-1": 799, "symmetry": "A (∥ b)", "relative_intensity": 0, "raman_active": true, "kinetic_energy": "H 62%, N 27%", "motion": "turns OH groups"}, {"frequency_cm-1": 820, "symmetry": "A (∥ b)", "relative_intensity": 0, "raman_active": true, "kinetic_energy": "H 74%, N 16%", "motion": "turns OH groups"}, {"frequency_cm-1": 821, "symmetry": "B (⊥ b)", "relative_intensity": 2, "raman_active": true, "kinetic_energy": "H 72%, N 17%", "motion": "turns OH groups"}, {"frequency_cm-1": 832, "symmetry": "A (∥ b)", "relative_intensity": 0, "raman_active": true, "kinetic_energy": "H 77%", "motion": "turns OH groups"}, {"frequency_cm-1": 834, "symmetry": "B (⊥ b)", "relative_intensity": 5, "raman_active": true, "kinetic_energy": "H 74%, N 16%", "motion": "turns OH groups"}, {"frequency_cm-1": 844, "symmetry": "B (⊥ b)", "relative_intensity": 1, "raman_active": true, "kinetic_energy": "H 80%", "motion": "turns OH groups"}, {"frequency_cm-1": 845, "symmetry": "A (∥ b)", "relative_intensity": 0, "raman_active": true, "kinetic_energy": "H 75%", "motion": "turns OH groups"}, {"frequency_cm-1": 855, "symmetry": "A (∥ b)", "relative_intensity": 0, "raman_active": true, "kinetic_energy": "H 93%", "motion": "turns OH groups"}, {"frequency_cm-1": 856, "symmetry": "B (⊥ b)", "relative_intensity": 0, "raman_active": true, "kinetic_energy": "H 95%", "motion": "turns OH groups"}, {"frequency_cm-1": 868, "symmetry": "A (∥ b)", "relative_intensity": 0, "raman_active": true, "kinetic_energy": "H 90%", "motion": "turns OH groups"}, {"frequency_cm-1": 868, "symmetry": "B (⊥ b)", "relative_intensity": 3, "raman_active": true, "kinetic_energy": "H 88%", "motion": "turns OH groups"}, {"frequency_cm-1": 1086, "symmetry": "A (∥ b)", "relative_intensity": 0, "raman_active": true, "kinetic_energy": "O 100%", "motion": "stretches N–O symmetrically"}, {"frequency_cm-1": 1086, "symmetry": "B (⊥ b)", "relative_intensity": 0, "raman_active": true, "kinetic_energy": "O 100%", "motion": "stretches N–O symmetrically"}, {"frequency_cm-1": 1372, "symmetry": "B (⊥ b)", "relative_intensity": 90, "raman_active": true, "kinetic_energy": "N 70%, O 28%", "motion": "stretches N–O antisymmetrically"}, {"frequency_cm-1": 1373, "symmetry": "A (∥ b)", "relative_intensity": 0, "raman_active": true, "kinetic_energy": "N 70%, O 28%", "motion": "stretches N–O antisymmetrically"}, {"frequency_cm-1": 1430, "symmetry": "A (∥ b)", "relative_intensity": 74, "raman_active": true, "kinetic_energy": "N 70%, O 29%", "motion": "stretches N–O antisymmetrically"}, {"frequency_cm-1": 1452, "symmetry": "B (⊥ b)", "relative_intensity": 3, "raman_active": true, "kinetic_energy": "N 69%, O 29%", "motion": "stretches N–O antisymmetrically"}, {"frequency_cm-1": 3569, "symmetry": "A (∥ b)", "relative_intensity": 100, "raman_active": true, "kinetic_energy": "H 94%", "motion": "stretches O–H"}, {"frequency_cm-1": 3580, "symmetry": "B (⊥ b)", "relative_intensity": 0, "raman_active": true, "kinetic_energy": "H 94%", "motion": "stretches O–H"}, {"frequency_cm-1": 3646, "symmetry": "A (∥ b)", "relative_intensity": 18, "raman_active": true, "kinetic_energy": "H 94%", "motion": "stretches O–H"}, {"frequency_cm-1": 3649, "symmetry": "B (⊥ b)", "relative_intensity": 36, "raman_active": true, "kinetic_energy": "H 94%", "motion": "stretches O–H"}, {"frequency_cm-1": 3661, "symmetry": "A (∥ b)", "relative_intensity": 27, "raman_active": true, "kinetic_energy": "H 94%", "motion": "stretches O–H"}, {"frequency_cm-1": 3665, "symmetry": "B (⊥ b)", "relative_intensity": 23, "raman_active": true, "kinetic_energy": "H 94%", "motion": "stretches O–H"}, {"frequency_cm-1": 3704, "symmetry": "A (∥ b)", "relative_intensity": 0, "raman_active": true, "kinetic_energy": "H 94%", "motion": "stretches O–H"}, {"frequency_cm-1": 3704, "symmetry": "B (⊥ b)", "relative_intensity": 28, "raman_active": true, "kinetic_energy": "H 94%", "motion": "stretches O–H"}, {"frequency_cm-1": 3730, "symmetry": "A (∥ b)", "relative_intensity": 21, "raman_active": true, "kinetic_energy": "H 94%", "motion": "stretches O–H"}, {"frequency_cm-1": 3733, "symmetry": "B (⊥ b)", "relative_intensity": 7, "raman_active": true, "kinetic_energy": "H 94%", "motion": "stretches O–H"}, {"frequency_cm-1": 3784, "symmetry": "A (∥ b)", "relative_intensity": 5, "raman_active": true, "kinetic_energy": "H 94%", "motion": "stretches O–H"}, {"frequency_cm-1": 3785, "symmetry": "B (⊥ b)", "relative_intensity": 31, "raman_active": true, "kinetic_energy": "H 94%", "motion": "stretches O–H"}, {"frequency_cm-1": 3799, "symmetry": "A (∥ b)", "relative_intensity": 0, "raman_active": true, "kinetic_energy": "H 94%", "motion": "stretches O–H"}, {"frequency_cm-1": 3800, "symmetry": "B (⊥ b)", "relative_intensity": 8, "raman_active": true, "kinetic_energy": "H 94%", "motion": "stretches O–H"}, {"frequency_cm-1": 3811, "symmetry": "A (∥ b)", "relative_intensity": 7, "raman_active": true, "kinetic_energy": "H 94%", "motion": "stretches O–H"}, {"frequency_cm-1": 3812, "symmetry": "B (⊥ b)", "relative_intensity": 3, "raman_active": true, "kinetic_energy": "H 94%", "motion": "stretches O–H"}, {"frequency_cm-1": 3833, "symmetry": "A (∥ b)", "relative_intensity": 7, "raman_active": true, "kinetic_energy": "H 94%", "motion": "stretches O–H"}, {"frequency_cm-1": 3834, "symmetry": "B (⊥ b)", "relative_intensity": 0, "raman_active": true, "kinetic_energy": "H 94%", "motion": "stretches O–H"}]}, "ground_state": {"method": "r²SCAN", "program": "dft", "energy_above_hull_meV_per_atom": 0, "magnetic_order": "none"}, "notes_on_the_results": {"notes": ["The second strongest line, at 1372 cm⁻¹, is 90% as strong as the strongest, so a small error could make them change places.", "The Born charges, as means over directions and each element's atoms, are 2.06 for N, 0.45 for H, 3.50 for Y and −1.55 for O. A line's dipole needn't follow from the mean Born charges, since their principal values run from 0.13 to 3.22 for N, from 0.25 to 1.09 for H and from −2.38 to −0.39 for O."]}, "run_times": {"this_property": ["r²SCAN DFPT Γ-point phonons, permittivity and Born charges with their ground state (54 atoms, 20 k-points, further k-points of its own for the field's response): 13 min on 16 vCPUs (Intel Xeon)."]}}